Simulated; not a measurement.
{"formula": "Li2ZnSnS4", "space_group": "Pc", "property": "band gap under pressure", "method": {"name": "r²SCAN, from cells of slightly less and more volume with the shape and atoms relaxed, at 0 K", "program": "dft", "known_error": "In our tests of r²SCAN on nine mostly stiff crystals without moments, the gap's dE/d ln V was on average 1.0 eV from the measured one and its dE/dP 7 meV per GPa, though a soft crystal's error per GPa can be many times that."}, "notes": ["The slopes leave out spin–orbit coupling, which can change them.", "The remaining notes are on the crystal's structure and ground state.", "The gap in r²SCAN is typically 20 to 30% too narrow, by our tests."], "values": {"gap_slope_with_pressure_meV_per_GPa": 36.8, "gap_slope_with_log_volume_eV": -1.54, "least_direct_gap_slope_with_log_volume_eV": -1.54, "hydrostatic_bulk_modulus_GPa": 41.9}, "structure": {"cell": {"a": 6.393, "b": 6.734, "c": 10.211, "beta": 128.72}, "sites": [["Li", "2a", 0, 0.1633, 0], ["Li", "2a", 0.253, 0.3346, 0.7535], ["Zn", "2a", 0.7475, 0.3263, 0.2506], ["Sn", "2a", 0.4989, 0.1724, 0.5024], ["S", "2a", 0.116, 0.1799, 0.4964], ["S", "2a", 0.3832, 0.3271, 0.2529], ["S", "2a", 0.6262, 0.1657, 0.0087], ["S", "2a", 0.866, 0.3446, 0.7487]], "relaxed_in": "r²SCAN", "starting_structure": "a calculated one from the Materials Project"}, "ground_state": {"method": "r²SCAN", "program": "dft", "energy_above_hull_meV_per_atom": 0, "band_gap_eV": 2.73, "band_gap_with_spin_orbit_eV": 2.72, "magnetic_order": "none"}, "notes_on_the_results": {"notes": ["With 2% less and more volume (steps of 0.02 in ln V), and the shape and atoms relaxed, the pressure changes by +0.88 and −0.80 GPa, which is a bulk modulus of 41.9 GPa. Each 1% of volume changes a by 0.30%, b by 0.29% and c by 0.37%, and the angles too.", "The r²SCAN gap changes by +31 meV when squeezed and by −31 meV when stretched, so dE/d ln V is −1.54 eV and dE/dP is 36.8 meV per GPa.", "The gap stays direct, so the least direct gap has nearly the same slope."]}, "run_times": {"this_property": ["r²SCAN relaxation in a fixed cell, 7 runs (16 atoms, 120 k-points): from 17 s (3 steps) to 32 s (4 steps) on 16 vCPUs (AMD EPYC), summing to 2.8 min.", "r²SCAN single point with band energies, 3 runs (16 atoms, 36 k-points): from 11 s to 16 s (both of those: bands at 49 k-points) on 16 vCPUs (AMD EPYC), summing to 39 s.", "Together these used 55 vCPU-minutes."]}}